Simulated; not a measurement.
{"formula": "Tl3Bi2Cl9", "space_group": "P321", "property": "electric field gradients and quadrupole couplings", "method": {"name": "r²SCAN+rVV10", "program": "dft", "known_error": "In our tests on 74 crystals, 83 quadrupole couplings of various elements lay typically 10% from the measured ones, and within 25% four times in five, though small ones can be far off."}, "notes": ["The gradients are for atoms at rest. Vzz is the tensor's principal value of largest size. A coupling is the size of eQVzz/h, for the isotope's tabulated quadrupole moment Q (Stone, IAEA, INDC(NDS)-0833, 2021, and for Bi arXiv:2503.19488). A site's number counts its element's sites in the structure's order. The gradients are calculated with harder PAW data than usual, which can change the gradients at elements other than Bi by about a tenth.", "Spin–orbit coupling is left out, which can move the gradients at and beside Tl and Bi. In our tests it moved some heavy elements' by next to nothing, and Bi's in Bi₂Se₃ by over half.", "The remaining notes are on the crystal's structure and ground state.", "Without spin–orbit coupling, the gap in r²SCAN+rVV10 of a compound of Pb, Bi or Po can be far wider than the real one, as it is in PbTe and Bi₂Te₃.", "With spin–orbit coupling a gap in r²SCAN+rVV10 is usually too narrow, so it needn't be nearer the real one than the gap without."], "caution": "The crystal's structure or ground state is in some doubt; see the notes after the results.", "values": {"sites": {"Tl1": {"Vzz_1e21_V_per_m2": 10.2, "asymmetry": 0.0}, "Tl2": {"Vzz_1e21_V_per_m2": 0.31, "asymmetry": 0.0}, "Bi": {"Vzz_1e21_V_per_m2": -5.7, "asymmetry": 0.0, "Vzz_axis": "along c", "isotope": "209Bi", "quadrupole_coupling_size_MHz": 58.1, "highest_NQR_line_MHz": 9.69}, "Cl1": {"Vzz_1e21_V_per_m2": 9.17, "asymmetry": 0.39, "isotope": "35Cl", "quadrupole_coupling_size_MHz": 18.1, "highest_NQR_line_MHz": 9.28}, "Cl2": {"Vzz_1e21_V_per_m2": 9.74, "asymmetry": 0.13, "isotope": "35Cl", "quadrupole_coupling_size_MHz": 19.2, "highest_NQR_line_MHz": 9.65}}}, "structure": {"cell": {"a": 7.349, "c": 9.365}, "sites": [["Tl", "1a", 0, 0, 0], ["Tl", "2d", "1/3", "2/3", 0.3816], ["Bi", "2d", "1/3", "2/3", 0.8136], ["Cl", "3e", 0.426, 0, 0], ["Cl", "6g", 0.1278, 0.7956, 0.6589]], "relaxed_in": "r²SCAN+rVV10", "starting_structure": "a calculated one, made by putting other elements into a structure from the Materials Project or the Crystallography Open Database and relaxing it with the learned potential PET-OMat"}, "ground_state": {"method": "r²SCAN+rVV10", "program": "dft", "energy_above_hull_meV_per_atom": 57, "magnetic_order": "none"}, "notes_on_the_results": {"notes": ["By Löwdin's projections, Bi's p orbital along the axis of Vzz holds 0.63 electrons, and the two across it 0.61 each on average. These counts move charge from anions to cations, so they compare only between sites with like neighbours, and to about 0.03 electron. In our tests an imbalance of under 0.2 electron followed the gradient poorly.", "The remaining notes are on the crystal's structure and ground state.", "The crystal's relaxation moved far from the starting structure."]}, "run_times": {"this_property": ["r²SCAN+rVV10 single point with electric field gradients (14 atoms, 100 k-points, 800 eV cutoff): 2.4 min on 4 vCPUs (Intel Xeon).", "r²SCAN+rVV10 single point (14 atoms, 100 k-points): 22 s on 4 vCPUs (Intel Xeon).", "Together these used 11 vCPU-minutes."]}}